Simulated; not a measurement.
{"material": "amorphous SiO₂ on GaN", "family": "amorphous insulators on GaN and silicon carbide", "design": {"channel": "GaN", "host": "Si", "guest": null, "share": 0.1, "nitrogen": 0}, "what": "one periodic stack of amorphous SiO₂ and GaN(0001), with two interfaces", "formula": "Ga120H18N120O89Si40", "method": "Quenched from the melt with the learned potential PET-MAD, and partly relaxed in r²SCAN with the channel's inner planes held. The barriers use this stack's line-up, HSE06 edges for the channel, and dielectric-dependent PBE0 edges for the vibrating glass. The channel is two mirrored halves, whose backs are capped with hydrogen and face each other across a gap.", "check_against_measurements": {"summary": "Barriers for holes were compared with 18 photoemission values from three groups, mostly of simple oxides on GaN. A change of insulator within one group's values was 0.63 eV off, against 1.03 eV for predicting no change, but among the metal oxides alone it was hardly better than predicting no change. Barriers for electrons failed the same check (1.6 eV off, no better than no change), and oxynitrides, the interface's own dipole and the other properties are unchecked.", "properties": {"barrier for holes": {"bar": "missed, with an error in a change of 0.63 eV, where 0.5 was allowed and predicting no change gives 1.03", "least_change_taken_as_resolved": "0.65 eV"}}, "failed": {"barrier for electrons": "an error in a change of 1.63 eV, against a bar of 0.50 and 1.60 for predicting no change"}}, "caveats": ["The hybrid's gaps of these glasses can miss those of real films by about 2 eV either way. Silica's is 9.9 eV against a measured 8.9 (Afanas'ev and Stesmans, 2000), and MgO's barriers on GaN are 2.3 eV for holes and 0.1 for electrons, against a measured 1.2 and 2.8 (Supardan and colleagues, 2019)."], "caution": "Some of these results are doubtful; see the notes after them.", "against_photoemission": "In this design's mean, the barrier for holes is 0.33 eV above the median of 2 series of measurements (whose values span 1.2 eV).", "quench_ps": 13.8, "barriers_ev": {"electrons": 3.504, "holes": 3.171}, "r2scan_gap_at_one_k_point_ev": 2.422, "largest_force_left_ev_angstrom": 0.131, "structure_from_learned_potential": {"lattice_angstrom": [[9.567, 5.524, 0.0], [-9.567, 5.524, 0.0], [0.0, 0.0, 45.494]], "sites_fractional": [["Ga", 0.0008, 0.4985, 0.6152], ["Ga", 0.167, 0.8416, 0.6189], ["Ga", 0.9944, 0.9972, 0.619], ["Ga", 0.1687, 0.3291, 0.6235], ["Ga", 0.3389, 0.6612, 0.6169], ["Ga", 0.3413, 0.1747, 0.6224], ["Ga", 0.5045, 0.5032, 0.6128], ["Ga", 0.6608, 0.8315, 0.6142], ["Ga", 0.5134, 0.0055, 0.6152], ["Ga", 0.6681, 0.3346, 0.6119], ["Ga", 0.8377, 0.6658, 0.6165], ["Ga", 0.8164, 0.1558, 0.6157], ["N", 0.1678, 0.6692, 0.6052], ["N", 0.3415, 0.0064, 0.6062], ["N", 0.1678, 0.1631, 0.606], ["N", 0.3314, 0.4911, 0.6018], ["N", 0.4928, 0.8328, 0.6006], ["N", 0.4984, 0.3334, 0.6015], ["N", 0.6736, 0.6699, 0.6011], ["N", 0.8287, 0.9989, 0.6017], ["N", 0.667, 0.1717, 0.5986], ["N", 0.8402, 0.5015, 0.6008], ["N", 0.9992, 0.8344, 0.6028], ["N", 0.9973, 0.3269, 0.6069], ["Ga", 0.1675, 0.6682, 0.5606], ["Ga", 0.3348, 0.002, 0.5613], ["Ga", 0.1676, 0.1665, 0.562], ["Ga", 0.3321, 0.4979, 0.5595], ["Ga", 0.4986, 0.8331, 0.5587], ["Ga", 0.498, 0.332, 0.5592], ["Ga", 0.6683, 0.6674, 0.5589], ["Ga", 0.8334, 0.9997, 0.5593], ["Ga", 0.6668, 0.1669, 0.5574], ["Ga", 0.8346, 0.5009, 0.5585], ["Ga", 0.9997, 0.8339, 0.5601], ["Ga", 0.0006, 0.3319, 0.5608], ["N", 0.0, 0.5, 0.5456], ["N", 0.1667, 0.8333, 0.5456], ["N", 0.0, 0.0, 0.5456], ["N", 0.1667, 0.3333, 0.5456], ["N", 0.3333, 0.6667, 0.5456], ["N", 0.3333, 0.1667, 0.5456], ["N", 0.5, 0.5, 0.5456], ["N", 0.6667, 0.8333, 0.5456], ["N", 0.5, 0.0, 0.5456], ["N", 0.6667, 0.3333, 0.5456], ["N", 0.8333, 0.6667, 0.5456], ["N", 0.8333, 0.1667, 0.5456], ["Ga", 0.0, 0.5, 0.5026], ["Ga", 0.1667, 0.8333, 0.5026], ["Ga", 0.0, 0.0, 0.5026], ["Ga", 0.1667, 0.3333, 0.5026], ["Ga", 0.3333, 0.6667, 0.5026], ["Ga", 0.3333, 0.1667, 0.5026], ["Ga", 0.5, 0.5, 0.5026], ["Ga", 0.6667, 0.8333, 0.5026], ["Ga", 0.5, 0.0, 0.5026], ["Ga", 0.6667, 0.3333, 0.5026], ["Ga", 0.8333, 0.6667, 0.5026], ["Ga", 0.8333, 0.1667, 0.5026], ["N", 0.1667, 0.6667, 0.4885], ["N", 0.3333, 1.0, 0.4885], ["N", 0.1667, 0.1667, 0.4885], ["N", 0.3333, 0.5, 0.4885], ["N", 0.5, 0.8333, 0.4885], ["N", 0.5, 0.3333, 0.4885], ["N", 0.6667, 0.6667, 0.4885], ["N", 0.8333, 1.0, 0.4885], ["N", 0.6667, 0.1667, 0.4885], ["N", 0.8333, 0.5, 0.4885], ["N", 0.0, 0.8333, 0.4885], ["N", 1.0, 0.3333, 0.4885], ["Ga", 0.1667, 0.6667, 0.4455], ["Ga", 0.3333, 1.0, 0.4455], ["Ga", 0.1667, 0.1667, 0.4455], ["Ga", 0.3333, 0.5, 0.4455], ["Ga", 0.5, 0.8333, 0.4455], ["Ga", 0.5, 0.3333, 0.4455], ["Ga", 0.6667, 0.6667, 0.4455], ["Ga", 0.8333, 1.0, 0.4455], ["Ga", 0.6667, 0.1667, 0.4455], ["Ga", 0.8333, 0.5, 0.4455], ["Ga", 0.0, 0.8333, 0.4455], ["Ga", 1.0, 0.3333, 0.4455], ["N", 0.0, 0.5, 0.4314], ["N", 0.1667, 0.8333, 0.4314], ["N", 0.0, 0.0, 0.4314], ["N", 0.1667, 0.3333, 0.4314], ["N", 0.3333, 0.6667, 0.4314], ["N", 0.3333, 0.1667, 0.4314], ["N", 0.5, 0.5, 0.4314], ["N", 0.6667, 0.8333, 0.4314], ["N", 0.5, 0.0, 0.4314], ["N", 0.6667, 0.3333, 0.4314], ["N", 0.8333, 0.6667, 0.4314], ["N", 0.8333, 0.1667, 0.4314], ["Ga", 0.0, 0.5, 0.3884], ["Ga", 0.1667, 0.8333, 0.3884], ["Ga", 0.0, 0.0, 0.3884], ["Ga", 0.1667, 0.3333, 0.3884], ["Ga", 0.3333, 0.6667, 0.3884], ["Ga", 0.3333, 0.1667, 0.3884], ["Ga", 0.5, 0.5, 0.3884], ["Ga", 0.6667, 0.8333, 0.3884], ["Ga", 0.5, 0.0, 0.3884], ["Ga", 0.6667, 0.3333, 0.3884], ["Ga", 0.8333, 0.6667, 0.3884], ["Ga", 0.8333, 0.1667, 0.3884], ["N", 0.1667, 0.6667, 0.3743], ["N", 0.3333, 1.0, 0.3743], ["N", 0.1667, 0.1667, 0.3743], ["N", 0.3333, 0.5, 0.3743], ["N", 0.5, 0.8333, 0.3743], ["N", 0.5, 0.3333, 0.3743], ["N", 0.6667, 0.6667, 0.3743], ["N", 0.8333, 1.0, 0.3743], ["N", 0.6667, 0.1667, 0.3743], ["N", 0.8333, 0.5, 0.3743], ["N", 0.0, 0.8333, 0.3743], ["N", 1.0, 0.3333, 0.3743], ["H", 0.3333, 1.0, 0.3519], ["H", 0.1667, 0.1667, 0.3519], ["H", 0.3333, 0.5, 0.3519], ["H", 0.5, 0.8333, 0.3519], ["H", 0.6667, 0.6667, 0.3519], ["H", 0.6667, 0.1667, 0.3519], ["H", 0.8333, 0.5, 0.3519], ["H", 0.0, 0.8333, 0.3519], ["H", 1.0, 0.3333, 0.3519], ["Ga", 0.9922, 0.4928, 0.0014], ["Ga", 0.1659, 0.84, 0.9971], ["Ga", 0.0118, 0.9982, 0.0028], ["Ga", 0.1693, 0.3403, 0.0027], ["Ga", 0.3418, 0.672, 0.9998], ["Ga", 0.3367, 0.1663, 0.9981], ["Ga", 0.5043, 0.5001, 0.9976], ["Ga", 0.6792, 0.8328, 0.9979], ["Ga", 0.4938, 0.9914, 0.9968], ["Ga", 0.6673, 0.335, 0.0072], ["Ga", 0.8443, 0.6722, 0.9981], ["Ga", 0.823, 0.1555, 0.0018], ["N", 0.1673, 0.6664, 0.0116], ["N", 0.3337, 0.0019, 0.0143], ["N", 0.1736, 0.1758, 0.0135], ["N", 0.3379, 0.5015, 0.014], ["N", 0.5106, 0.8359, 0.013], ["N", 0.4998, 0.3343, 0.0147], ["N", 0.6695, 0.6618, 0.0133], ["N", 0.8423, 0.9988, 0.0143], ["N", 0.6599, 0.1648, 0.0148], ["N", 0.8317, 0.5017, 0.0158], ["N", 0.0001, 0.8292, 0.0166], ["N", 0.9958, 0.3265, 0.0141], ["Ga", 0.1676, 0.6684, 0.0557], ["Ga", 0.3332, 0.0002, 0.0564], ["Ga", 0.1683, 0.1678, 0.057], ["Ga", 0.3352, 0.501, 0.057], ["Ga", 0.5023, 0.8344, 0.0562], ["Ga", 0.4981, 0.3336, 0.0574], ["Ga", 0.6673, 0.6658, 0.056], ["Ga", 0.8341, 0.9985, 0.0571], ["Ga", 0.6645, 0.1647, 0.0578], ["Ga", 0.834, 0.5023, 0.0582], ["Ga", 0.0, 0.8317, 0.058], ["Ga", 0.9994, 0.3324, 0.0575], ["N", 0.0, 0.5, 0.0712], ["N", 0.1667, 0.8333, 0.0712], ["N", 0.0, 0.0, 0.0712], ["N", 0.1667, 0.3333, 0.0712], ["N", 0.3333, 0.6667, 0.0712], ["N", 0.3333, 0.1667, 0.0712], ["N", 0.5, 0.5, 0.0712], ["N", 0.6667, 0.8333, 0.0712], ["N", 0.5, 0.0, 0.0712], ["N", 0.6667, 0.3333, 0.0712], ["N", 0.8333, 0.6667, 0.0712], ["N", 0.8333, 0.1667, 0.0712], ["Ga", 0.0, 0.5, 0.1142], ["Ga", 0.1667, 0.8333, 0.1142], ["Ga", 0.0, 0.0, 0.1142], ["Ga", 0.1667, 0.3333, 0.1142], ["Ga", 0.3333, 0.6667, 0.1142], ["Ga", 0.3333, 0.1667, 0.1142], ["Ga", 0.5, 0.5, 0.1142], ["Ga", 0.6667, 0.8333, 0.1142], ["Ga", 0.5, 0.0, 0.1142], ["Ga", 0.6667, 0.3333, 0.1142], ["Ga", 0.8333, 0.6667, 0.1142], ["Ga", 0.8333, 0.1667, 0.1142], ["N", 0.1667, 0.6667, 0.1282], ["N", 0.3333, 1.0, 0.1282], ["N", 0.1667, 0.1667, 0.1282], ["N", 0.3333, 0.5, 0.1282], ["N", 0.5, 0.8333, 0.1282], ["N", 0.5, 0.3333, 0.1282], ["N", 0.6667, 0.6667, 0.1282], ["N", 0.8333, 1.0, 0.1282], ["N", 0.6667, 0.1667, 0.1282], ["N", 0.8333, 0.5, 0.1282], ["N", 0.0, 0.8333, 0.1282], ["N", 1.0, 0.3333, 0.1282], ["Ga", 0.1667, 0.6667, 0.1713], ["Ga", 0.3333, 1.0, 0.1713], ["Ga", 0.1667, 0.1667, 0.1713], ["Ga", 0.3333, 0.5, 0.1713], ["Ga", 0.5, 0.8333, 0.1713], ["Ga", 0.5, 0.3333, 0.1713], ["Ga", 0.6667, 0.6667, 0.1713], ["Ga", 0.8333, 1.0, 0.1713], ["Ga", 0.6667, 0.1667, 0.1713], ["Ga", 0.8333, 0.5, 0.1713], ["Ga", 0.0, 0.8333, 0.1713], ["Ga", 1.0, 0.3333, 0.1713], ["N", 0.0, 0.5, 0.1853], ["N", 0.1667, 0.8333, 0.1853], ["N", 0.0, 0.0, 0.1853], ["N", 0.1667, 0.3333, 0.1853], ["N", 0.3333, 0.6667, 0.1853], ["N", 0.3333, 0.1667, 0.1853], ["N", 0.5, 0.5, 0.1853], ["N", 0.6667, 0.8333, 0.1853], ["N", 0.5, 0.0, 0.1853], ["N", 0.6667, 0.3333, 0.1853], ["N", 0.8333, 0.6667, 0.1853], ["N", 0.8333, 0.1667, 0.1853], ["Ga", 0.0, 0.5, 0.2284], ["Ga", 0.1667, 0.8333, 0.2284], ["Ga", 0.0, 0.0, 0.2284], ["Ga", 0.1667, 0.3333, 0.2284], ["Ga", 0.3333, 0.6667, 0.2284], ["Ga", 0.3333, 0.1667, 0.2284], ["Ga", 0.5, 0.5, 0.2284], ["Ga", 0.6667, 0.8333, 0.2284], ["Ga", 0.5, 0.0, 0.2284], ["Ga", 0.6667, 0.3333, 0.2284], ["Ga", 0.8333, 0.6667, 0.2284], ["Ga", 0.8333, 0.1667, 0.2284], ["N", 0.1667, 0.6667, 0.2424], ["N", 0.3333, 1.0, 0.2424], ["N", 0.1667, 0.1667, 0.2424], ["N", 0.3333, 0.5, 0.2424], ["N", 0.5, 0.8333, 0.2424], ["N", 0.5, 0.3333, 0.2424], ["N", 0.6667, 0.6667, 0.2424], ["N", 0.8333, 1.0, 0.2424], ["N", 0.6667, 0.1667, 0.2424], ["N", 0.8333, 0.5, 0.2424], ["N", 0.0, 0.8333, 0.2424], ["N", 1.0, 0.3333, 0.2424], ["H", 0.3333, 1.0, 0.2648], ["H", 0.1667, 0.1667, 0.2648], ["H", 0.3333, 0.5, 0.2648], ["H", 0.5, 0.8333, 0.2648], ["H", 0.6667, 0.6667, 0.2648], ["H", 0.6667, 0.1667, 0.2648], ["H", 0.8333, 0.5, 0.2648], ["H", 0.0, 0.8333, 0.2648], ["H", 1.0, 0.3333, 0.2648], ["Si", 0.4881, 0.3413, 0.9396], ["Si", 0.7941, 0.9784, 0.776], ["O", 0.3035, 0.1056, 0.8128], ["O", 0.6007, 0.4295, 0.6969], ["O", 0.2236, 0.9523, 0.9226], ["O", 0.4212, 0.3538, 0.7853], ["O", 0.4185, 0.3364, 0.8445], ["O", 0.603, 0.6136, 0.7926], ["O", 0.6931, 0.0432, 0.9702], ["O", 0.3655, 0.7292, 0.8534], ["Si", 0.6503, 0.147, 0.8506], ["Si", 0.6409, 0.2219, 0.9139], ["O", 0.7552, 0.2571, 0.8266], ["Si", 0.0861, 0.256, 0.9335], ["O", 0.5561, 0.0648, 0.6996], ["O", 0.0898, 0.6247, 0.756], ["Si", 0.7836, 0.0885, 0.9404], ["O", 0.3901, 0.2041, 0.9593], ["O", 0.6658, 0.3396, 0.6515], ["O", 0.8591, 0.9184, 0.8644], ["O", 0.7374, 0.7443, 0.6835], ["Si", 0.978, 0.6161, 0.7313], ["O", 0.3672, 0.8333, 0.9067], ["O", 0.9346, 0.7289, 0.8718], ["O", 0.4932, 0.6531, 0.7013], ["O", 0.4301, 0.203, 0.7199], ["O", 0.1681, 0.6448, 0.8115], ["Si", 0.1776, 0.8355, 0.6844], ["O", 0.6942, 0.4627, 0.8206], ["O", 0.9657, 0.9037, 0.9246], ["O", 0.1568, 0.1604, 0.9308], ["Si", 0.1636, 0.277, 0.6964], ["O", 0.7441, 0.9835, 0.6945], ["O", 0.8226, 0.9908, 0.8111], ["O", 0.6908, 0.0274, 0.8568], ["O", 0.2446, 0.5903, 0.7106], ["O", 0.3319, 0.1018, 0.8714], ["Si", 0.3067, 0.7736, 0.8249], ["O", 0.8275, 0.6077, 0.6553], ["O", 0.4278, 0.3318, 0.9059], ["O", 0.1515, 0.4253, 0.8484], ["O", 0.1874, 0.3977, 0.9528], ["Si", 0.8043, 0.7569, 0.8725], ["O", 0.1336, 0.6614, 0.88], ["O", 0.6369, 0.3448, 0.9325], ["O", 0.9347, 0.9266, 0.7125], ["O", 0.558, 0.5286, 0.6537], ["Si", 0.829, 0.0238, 0.8458], ["O", 0.2891, 0.5569, 0.6521], ["O", 0.4199, 0.8446, 0.7987], ["Si", 0.3927, 0.64, 0.7274], ["O", 0.0506, 0.3087, 0.9034], ["O", 0.9036, 0.4559, 0.719], ["O", 0.0413, 0.4902, 0.6695], ["Si", 0.9528, 0.3753, 0.6964], ["O", 0.9148, 0.4243, 0.9644], ["O", 0.3831, 0.2184, 0.662], ["O", 0.3965, 0.5356, 0.7515], ["O", 0.0591, 0.3293, 0.71], ["Si", 0.2587, 0.5656, 0.9397], ["Si", 0.9758, 0.5655, 0.9452], ["Si", 0.8907, 0.784, 0.7682], ["O", 0.9111, 0.5481, 0.9126], ["O", 0.449, 0.0204, 0.7539], ["Si", 0.8145, 0.4227, 0.8252], ["O", 0.3486, 0.5294, 0.8078], ["O", 0.5192, 0.4789, 0.9578], ["O", 0.7571, 0.9569, 0.921], ["Si", 0.0172, 0.0337, 0.7388], ["O", 0.9153, 0.9724, 0.6551], ["O", 0.9643, 0.6816, 0.9656], ["Si", 0.4341, 0.302, 0.6932], ["O", 0.1858, 0.2595, 0.8125], ["O", 0.9292, 0.0921, 0.7572], ["O", 0.8992, 0.4875, 0.8553], ["O", 0.6579, 0.991, 0.77], ["O", 0.6591, 0.0546, 0.6464], ["O", 0.0511, 0.7185, 0.7039], ["O", 0.2983, 0.5752, 0.9049], ["Si", 0.0891, 0.2888, 0.8697], ["Si", 0.7144, 0.6166, 0.8157], ["O", 0.561, 0.7659, 0.6486], ["O", 0.4999, 0.0703, 0.8357], ["Si", 0.2114, 0.598, 0.6762], ["Si", 0.8375, 0.9114, 0.6853], ["Si", 0.351, 0.2571, 0.8757], ["O", 0.2549, 0.7574, 0.6685], ["O", 0.0919, 0.4107, 0.7881], ["Si", 0.4898, 0.9097, 0.7672], ["O", 0.1375, 0.8937, 0.656], ["O", 0.9459, 0.1654, 0.9534], ["Si", 0.3614, 0.9402, 0.93], ["O", 0.7643, 0.8023, 0.9643], ["O", 0.73, 0.7197, 0.9048], ["Si", 0.5794, 0.6712, 0.6724], ["O", 0.1956, 0.2332, 0.8747], ["O", 0.9532, 0.1783, 0.8526], ["O", 0.361, 0.903, 0.9647], ["O", 0.4395, 0.7865, 0.7431], ["Si", 0.4448, 0.5111, 0.7831], ["O", 0.3341, 0.3698, 0.699], ["O", 0.1429, 0.6154, 0.9423], ["O", 0.8189, 0.2438, 0.6827], ["Si", 0.4328, 0.0597, 0.7203], ["Si", 0.0652, 0.5426, 0.7867], ["Si", 0.1214, 0.9999, 0.9369], ["Si", 0.6899, 0.0841, 0.6818], ["Si", 0.9704, 0.6079, 0.8799], ["O", 0.8721, 0.6587, 0.7466], ["Si", 0.3429, 0.0381, 0.8401], ["O", 0.0394, 0.9299, 0.7618], ["O", 0.8684, 0.725, 0.8018], ["O", 0.9058, 0.4818, 0.7959], ["Si", 0.1891, 0.4079, 0.8145], ["O", 0.3844, 0.6555, 0.9614], ["O", 0.6916, 0.666, 0.8476], ["Si", 0.6808, 0.4788, 0.6657], ["O", 0.2481, 0.8727, 0.8373], ["O", 0.774, 0.2058, 0.9219], ["O", 0.1271, 0.2578, 0.6616], ["O", 0.2838, 0.9453, 0.7074], ["Si", 0.2919, 0.6985, 0.8856], ["O", 0.6465, 0.2369, 0.8785], ["O", 0.7725, 0.8302, 0.7637], ["O", 0.5045, 0.0807, 0.9233], ["Si", 0.7995, 0.8394, 0.93], ["O", 0.1241, 0.9801, 0.9722], ["O", 0.1429, 0.1581, 0.7209], ["Si", 0.3352, 0.2635, 0.8135]]}, "structure_after_r2scan": {"lattice_angstrom": [[9.567, 5.524, 0.0], [-9.567, 5.524, 0.0], [0.0, 0.0, 45.494]], "sites_fractional": [["Ga", 0.999, 0.4979, 0.6161], ["Ga", 0.1654, 0.8411, 0.6188], ["Ga", 0.9912, 0.9929, 0.6193], ["Ga", 0.1636, 0.3244, 0.6231], ["Ga", 0.3364, 0.6597, 0.6168], ["Ga", 0.339, 0.1723, 0.6222], ["Ga", 0.5019, 0.5021, 0.6131], ["Ga", 0.6631, 0.8319, 0.6161], ["Ga", 0.5117, 0.0035, 0.6155], ["Ga", 0.6667, 0.3343, 0.6125], ["Ga", 0.8355, 0.6656, 0.6168], ["Ga", 0.8155, 0.1559, 0.6154], ["N", 0.1662, 0.6683, 0.605], ["N", 0.3402, 0.005, 0.6061], ["N", 0.1649, 0.1598, 0.606], ["N", 0.3285, 0.4891, 0.6021], ["N", 0.4939, 0.8313, 0.6012], ["N", 0.4969, 0.3328, 0.6017], ["N", 0.6711, 0.6691, 0.6015], ["N", 0.8278, 0.9997, 0.6016], ["N", 0.6652, 0.1711, 0.5989], ["N", 0.8387, 0.5011, 0.6012], ["N", 0.9975, 0.8324, 0.6025], ["N", 0.9958, 0.3267, 0.6067], ["Ga", 0.1669, 0.6679, 0.5607], ["Ga", 0.3347, 0.0018, 0.5613], ["Ga", 0.1669, 0.1657, 0.562], ["Ga", 0.3319, 0.4977, 0.5597], ["Ga", 0.4991, 0.833, 0.5591], ["Ga", 0.498, 0.3322, 0.5594], ["Ga", 0.6682, 0.6678, 0.5592], ["Ga", 0.8331, 0.9996, 0.5594], ["Ga", 0.6666, 0.167, 0.5576], ["Ga", 0.8347, 0.5011, 0.5589], ["Ga", 0.9993, 0.8334, 0.5601], ["Ga", 0.0004, 0.3321, 0.5608], ["N", 0.0, 0.5, 0.5456], ["N", 0.1667, 0.8333, 0.5456], ["N", 0.0, 0.0, 0.5456], ["N", 0.1667, 0.3333, 0.5456], ["N", 0.3333, 0.6667, 0.5456], ["N", 0.3333, 0.1667, 0.5456], ["N", 0.5, 0.5, 0.5456], ["N", 0.6667, 0.8333, 0.5456], ["N", 0.5, 0.0, 0.5456], ["N", 0.6667, 0.3333, 0.5456], ["N", 0.8333, 0.6667, 0.5456], ["N", 0.8333, 0.1667, 0.5456], ["Ga", 0.0, 0.5, 0.5026], ["Ga", 0.1667, 0.8333, 0.5026], ["Ga", 0.0, 0.0, 0.5026], ["Ga", 0.1667, 0.3333, 0.5026], ["Ga", 0.3333, 0.6667, 0.5026], ["Ga", 0.3333, 0.1667, 0.5026], ["Ga", 0.5, 0.5, 0.5026], ["Ga", 0.6667, 0.8333, 0.5026], ["Ga", 0.5, 0.0, 0.5026], ["Ga", 0.6667, 0.3333, 0.5026], ["Ga", 0.8333, 0.6667, 0.5026], ["Ga", 0.8333, 0.1667, 0.5026], ["N", 0.1667, 0.6667, 0.4885], ["N", 0.3333, 1.0, 0.4885], ["N", 0.1667, 0.1667, 0.4885], ["N", 0.3333, 0.5, 0.4885], ["N", 0.5, 0.8333, 0.4885], ["N", 0.5, 0.3333, 0.4885], ["N", 0.6667, 0.6667, 0.4885], ["N", 0.8333, 1.0, 0.4885], ["N", 0.6667, 0.1667, 0.4885], ["N", 0.8333, 0.5, 0.4885], ["N", 0.0, 0.8333, 0.4885], ["N", 1.0, 0.3333, 0.4885], ["Ga", 0.1667, 0.6667, 0.4455], ["Ga", 0.3333, 1.0, 0.4455], ["Ga", 0.1667, 0.1667, 0.4455], ["Ga", 0.3333, 0.5, 0.4455], ["Ga", 0.5, 0.8333, 0.4455], ["Ga", 0.5, 0.3333, 0.4455], ["Ga", 0.6667, 0.6667, 0.4455], ["Ga", 0.8333, 1.0, 0.4455], ["Ga", 0.6667, 0.1667, 0.4455], ["Ga", 0.8333, 0.5, 0.4455], ["Ga", 0.0, 0.8333, 0.4455], ["Ga", 1.0, 0.3333, 0.4455], ["N", 0.0, 0.5, 0.4314], ["N", 0.1667, 0.8333, 0.4314], ["N", 0.0, 0.0, 0.4314], ["N", 0.1667, 0.3333, 0.4314], ["N", 0.3333, 0.6667, 0.4314], ["N", 0.3333, 0.1667, 0.4314], ["N", 0.5, 0.5, 0.4314], ["N", 0.6667, 0.8333, 0.4314], ["N", 0.5, 0.0, 0.4314], ["N", 0.6667, 0.3333, 0.4314], ["N", 0.8333, 0.6667, 0.4314], ["N", 0.8333, 0.1667, 0.4314], ["Ga", 0.0, 0.5, 0.3884], ["Ga", 0.1667, 0.8333, 0.3884], ["Ga", 0.0, 0.0, 0.3884], ["Ga", 0.1667, 0.3333, 0.3884], ["Ga", 0.3333, 0.6667, 0.3884], ["Ga", 0.3333, 0.1667, 0.3884], ["Ga", 0.5, 0.5, 0.3884], ["Ga", 0.6667, 0.8333, 0.3884], ["Ga", 0.5, 0.0, 0.3884], ["Ga", 0.6667, 0.3333, 0.3884], ["Ga", 0.8333, 0.6667, 0.3884], ["Ga", 0.8333, 0.1667, 0.3884], ["N", 0.1667, 0.6667, 0.3743], ["N", 0.3333, 1.0, 0.3743], ["N", 0.1667, 0.1667, 0.3743], ["N", 0.3333, 0.5, 0.3743], ["N", 0.5, 0.8333, 0.3743], ["N", 0.5, 0.3333, 0.3743], ["N", 0.6667, 0.6667, 0.3743], ["N", 0.8333, 1.0, 0.3743], ["N", 0.6667, 0.1667, 0.3743], ["N", 0.8333, 0.5, 0.3743], ["N", 0.0, 0.8333, 0.3743], ["N", 1.0, 0.3333, 0.3743], ["H", 0.3333, 1.0, 0.3519], ["H", 0.1667, 0.1667, 0.3519], ["H", 0.3333, 0.5, 0.3519], ["H", 0.5, 0.8333, 0.3519], ["H", 0.6667, 0.6667, 0.3519], ["H", 0.6667, 0.1667, 0.3519], ["H", 0.8333, 0.5, 0.3519], ["H", 0.0, 0.8333, 0.3519], ["H", 1.0, 0.3333, 0.3519], ["Ga", 0.9876, 0.4929, 0.0013], ["Ga", 0.175, 0.8467, 0.9962], ["Ga", 0.0084, 0.9953, 0.003], ["Ga", 0.1691, 0.3395, 0.0026], ["Ga", 0.3341, 0.6681, 0.9997], ["Ga", 0.3389, 0.1713, 0.9981], ["Ga", 0.5039, 0.5002, 0.997], ["Ga", 0.6694, 0.8302, 0.998], ["Ga", 0.498, 0.9942, 0.9967], ["Ga", 0.6776, 0.3395, 0.0044], ["Ga", 0.8414, 0.6698, 0.9998], ["Ga", 0.8273, 0.1591, 0.0002], ["N", 0.1627, 0.6658, 0.0116], ["N", 0.3394, 0.0079, 0.014], ["N", 0.1721, 0.1739, 0.0136], ["N", 0.3378, 0.5012, 0.0137], ["N", 0.5025, 0.8323, 0.013], ["N", 0.5064, 0.3368, 0.0134], ["N", 0.6685, 0.6633, 0.0132], ["N", 0.8379, 0.9982, 0.0131], ["N", 0.6667, 0.1684, 0.0145], ["N", 0.8337, 0.5052, 0.0175], ["N", 0.0036, 0.8287, 0.0165], ["N", 0.9974, 0.3296, 0.0137], ["Ga", 0.1662, 0.6681, 0.0556], ["Ga", 0.3341, 0.0009, 0.0563], ["Ga", 0.1683, 0.1678, 0.0571], ["Ga", 0.3353, 0.5011, 0.0569], ["Ga", 0.5008, 0.8338, 0.0562], ["Ga", 0.5002, 0.3341, 0.0566], ["Ga", 0.6671, 0.6656, 0.056], ["Ga", 0.8334, 0.9989, 0.0567], ["Ga", 0.6655, 0.1659, 0.0573], ["Ga", 0.8335, 0.5017, 0.0589], ["Ga", 0.0005, 0.8312, 0.0579], ["Ga", 0.9993, 0.3329, 0.0573], ["N", 0.0, 0.5, 0.0712], ["N", 0.1667, 0.8333, 0.0712], ["N", 0.0, 0.0, 0.0712], ["N", 0.1667, 0.3333, 0.0712], ["N", 0.3333, 0.6667, 0.0712], ["N", 0.3333, 0.1667, 0.0712], ["N", 0.5, 0.5, 0.0712], ["N", 0.6667, 0.8333, 0.0712], ["N", 0.5, 0.0, 0.0712], ["N", 0.6667, 0.3333, 0.0712], ["N", 0.8333, 0.6667, 0.0712], ["N", 0.8333, 0.1667, 0.0712], ["Ga", 0.0, 0.5, 0.1142], ["Ga", 0.1667, 0.8333, 0.1142], ["Ga", 0.0, 0.0, 0.1142], ["Ga", 0.1667, 0.3333, 0.1142], ["Ga", 0.3333, 0.6667, 0.1142], ["Ga", 0.3333, 0.1667, 0.1142], ["Ga", 0.5, 0.5, 0.1142], ["Ga", 0.6667, 0.8333, 0.1142], ["Ga", 0.5, 0.0, 0.1142], ["Ga", 0.6667, 0.3333, 0.1142], ["Ga", 0.8333, 0.6667, 0.1142], ["Ga", 0.8333, 0.1667, 0.1142], ["N", 0.1667, 0.6667, 0.1282], ["N", 0.3333, 1.0, 0.1282], ["N", 0.1667, 0.1667, 0.1282], ["N", 0.3333, 0.5, 0.1282], ["N", 0.5, 0.8333, 0.1282], ["N", 0.5, 0.3333, 0.1282], ["N", 0.6667, 0.6667, 0.1282], ["N", 0.8333, 1.0, 0.1282], ["N", 0.6667, 0.1667, 0.1282], ["N", 0.8333, 0.5, 0.1282], ["N", 0.0, 0.8333, 0.1282], ["N", 1.0, 0.3333, 0.1282], ["Ga", 0.1667, 0.6667, 0.1713], ["Ga", 0.3333, 1.0, 0.1713], ["Ga", 0.1667, 0.1667, 0.1713], ["Ga", 0.3333, 0.5, 0.1713], ["Ga", 0.5, 0.8333, 0.1713], ["Ga", 0.5, 0.3333, 0.1713], ["Ga", 0.6667, 0.6667, 0.1713], ["Ga", 0.8333, 1.0, 0.1713], ["Ga", 0.6667, 0.1667, 0.1713], ["Ga", 0.8333, 0.5, 0.1713], ["Ga", 0.0, 0.8333, 0.1713], ["Ga", 1.0, 0.3333, 0.1713], ["N", 0.0, 0.5, 0.1853], ["N", 0.1667, 0.8333, 0.1853], ["N", 0.0, 0.0, 0.1853], ["N", 0.1667, 0.3333, 0.1853], ["N", 0.3333, 0.6667, 0.1853], ["N", 0.3333, 0.1667, 0.1853], ["N", 0.5, 0.5, 0.1853], ["N", 0.6667, 0.8333, 0.1853], ["N", 0.5, 0.0, 0.1853], ["N", 0.6667, 0.3333, 0.1853], ["N", 0.8333, 0.6667, 0.1853], ["N", 0.8333, 0.1667, 0.1853], ["Ga", 0.0, 0.5, 0.2284], ["Ga", 0.1667, 0.8333, 0.2284], ["Ga", 0.0, 0.0, 0.2284], ["Ga", 0.1667, 0.3333, 0.2284], ["Ga", 0.3333, 0.6667, 0.2284], ["Ga", 0.3333, 0.1667, 0.2284], ["Ga", 0.5, 0.5, 0.2284], ["Ga", 0.6667, 0.8333, 0.2284], ["Ga", 0.5, 0.0, 0.2284], ["Ga", 0.6667, 0.3333, 0.2284], ["Ga", 0.8333, 0.6667, 0.2284], ["Ga", 0.8333, 0.1667, 0.2284], ["N", 0.1667, 0.6667, 0.2424], ["N", 0.3333, 1.0, 0.2424], ["N", 0.1667, 0.1667, 0.2424], ["N", 0.3333, 0.5, 0.2424], ["N", 0.5, 0.8333, 0.2424], ["N", 0.5, 0.3333, 0.2424], ["N", 0.6667, 0.6667, 0.2424], ["N", 0.8333, 1.0, 0.2424], ["N", 0.6667, 0.1667, 0.2424], ["N", 0.8333, 0.5, 0.2424], ["N", 0.0, 0.8333, 0.2424], ["N", 1.0, 0.3333, 0.2424], ["H", 0.3333, 1.0, 0.2648], ["H", 0.1667, 0.1667, 0.2648], ["H", 0.3333, 0.5, 0.2648], ["H", 0.5, 0.8333, 0.2648], ["H", 0.6667, 0.6667, 0.2648], ["H", 0.6667, 0.1667, 0.2648], ["H", 0.8333, 0.5, 0.2648], ["H", 0.0, 0.8333, 0.2648], ["H", 1.0, 0.3333, 0.2648], ["Si", 0.4554, 0.3353, 0.9379], ["Si", 0.7762, 0.974, 0.7742], ["O", 0.2541, 0.09, 0.8131], ["O", 0.5945, 0.4268, 0.6972], ["O", 0.1883, 0.9493, 0.9202], ["O", 0.378, 0.3381, 0.785], ["O", 0.3715, 0.3253, 0.8439], ["O", 0.5651, 0.6008, 0.7908], ["O", 0.6471, 0.0261, 0.9686], ["O", 0.332, 0.7144, 0.8544], ["Si", 0.6189, 0.1366, 0.8457], ["Si", 0.6018, 0.2076, 0.9109], ["O", 0.7305, 0.2521, 0.8234], ["Si", 0.0473, 0.2466, 0.9351], ["O", 0.5534, 0.0607, 0.7014], ["O", 0.0736, 0.6246, 0.7561], ["Si", 0.7421, 0.081, 0.9398], ["O", 0.364, 0.1994, 0.9584], ["O", 0.6676, 0.3444, 0.652], ["O", 0.8222, 0.9047, 0.862], ["O", 0.7174, 0.7311, 0.6888], ["Si", 0.9674, 0.6182, 0.7303], ["O", 0.3235, 0.8184, 0.907], ["O", 0.8919, 0.7118, 0.873], ["O", 0.4689, 0.6406, 0.7016], ["O", 0.4247, 0.1999, 0.7198], ["O", 0.142, 0.6387, 0.812], ["Si", 0.1683, 0.8387, 0.6834], ["O", 0.6582, 0.4505, 0.8184], ["O", 0.927, 0.8934, 0.9237], ["O", 0.1143, 0.149, 0.9327], ["Si", 0.1563, 0.2728, 0.696], ["O", 0.741, 0.9803, 0.6944], ["O", 0.8153, 0.9912, 0.8088], ["O", 0.6483, 0.0074, 0.8493], ["O", 0.2274, 0.5994, 0.7097], ["O", 0.3082, 0.0971, 0.8706], ["Si", 0.2824, 0.7649, 0.8253], ["O", 0.8208, 0.6135, 0.656], ["O", 0.3803, 0.3231, 0.9055], ["O", 0.1151, 0.4092, 0.8494], ["O", 0.1546, 0.3875, 0.954], ["Si", 0.7644, 0.7439, 0.8711], ["O", 0.094, 0.6489, 0.8795], ["O", 0.5978, 0.3355, 0.927], ["O", 0.9371, 0.928, 0.7099], ["O", 0.5495, 0.5256, 0.6544], ["Si", 0.796, 0.0121, 0.8432], ["O", 0.2828, 0.5575, 0.6524], ["O", 0.3979, 0.834, 0.7994], ["Si", 0.3696, 0.6348, 0.7275], ["O", 0.0147, 0.2966, 0.9044], ["O", 0.8979, 0.4591, 0.7173], ["O", 0.0308, 0.4889, 0.6675], ["Si", 0.947, 0.3762, 0.6954], ["O", 0.862, 0.4054, 0.9675], ["O", 0.383, 0.2138, 0.6617], ["O", 0.3544, 0.5206, 0.7512], ["O", 0.0592, 0.3365, 0.7083], ["Si", 0.2186, 0.5542, 0.9405], ["Si", 0.9242, 0.5415, 0.9455], ["Si", 0.8671, 0.7775, 0.7671], ["O", 0.8716, 0.5212, 0.9118], ["O", 0.4296, 0.0121, 0.7545], ["Si", 0.7827, 0.4165, 0.8232], ["O", 0.3109, 0.5149, 0.808], ["O", 0.4947, 0.473, 0.9569], ["O", 0.7321, 0.9621, 0.9183], ["Si", 0.0032, 0.0302, 0.7378], ["O", 0.8802, 0.9304, 0.6523], ["O", 0.9077, 0.6607, 0.9626], ["Si", 0.4293, 0.2977, 0.6928], ["O", 0.1403, 0.2451, 0.8119], ["O", 0.9069, 0.0853, 0.7541], ["O", 0.8609, 0.4758, 0.8542], ["O", 0.6382, 0.9857, 0.7709], ["O", 0.6526, 0.0523, 0.6471], ["O", 0.0428, 0.7229, 0.7033], ["O", 0.2534, 0.5609, 0.9056], ["Si", 0.0484, 0.2717, 0.8706], ["Si", 0.6783, 0.6047, 0.8137], ["O", 0.559, 0.7647, 0.6502], ["O", 0.471, 0.079, 0.8301], ["Si", 0.2004, 0.6002, 0.6748], ["Si", 0.8232, 0.8968, 0.6852], ["Si", 0.3089, 0.2439, 0.8752], ["O", 0.2395, 0.7572, 0.6661], ["O", 0.0538, 0.4022, 0.789], ["Si", 0.4704, 0.9022, 0.7682], ["O", 0.1323, 0.9018, 0.6552], ["O", 0.9031, 0.1631, 0.9553], ["Si", 0.3206, 0.9306, 0.9292], ["O", 0.7163, 0.7973, 0.9613], ["O", 0.6876, 0.7153, 0.9029], ["Si", 0.5653, 0.6636, 0.6742], ["O", 0.1476, 0.2055, 0.8746], ["O", 0.907, 0.1654, 0.8546], ["O", 0.3148, 0.8908, 0.9639], ["O", 0.4257, 0.7805, 0.744], ["Si", 0.4048, 0.4964, 0.7827], ["O", 0.3265, 0.3627, 0.6979], ["O", 0.0927, 0.5887, 0.945], ["O", 0.8137, 0.24, 0.6832], ["Si", 0.4258, 0.0559, 0.7206], ["Si", 0.0387, 0.5406, 0.7868], ["Si", 0.0825, 0.988, 0.9361], ["Si", 0.6846, 0.0803, 0.6824], ["Si", 0.9296, 0.591, 0.8797], ["O", 0.8576, 0.657, 0.7451], ["Si", 0.3134, 0.0332, 0.8388], ["O", 0.0166, 0.9247, 0.7619], ["O", 0.8332, 0.7143, 0.8004], ["O", 0.8798, 0.4876, 0.795], ["Si", 0.1502, 0.396, 0.815], ["O", 0.3495, 0.649, 0.9603], ["O", 0.655, 0.6521, 0.8457], ["Si", 0.6759, 0.4807, 0.6662], ["O", 0.2284, 0.8671, 0.8379], ["O", 0.7372, 0.202, 0.9219], ["O", 0.1154, 0.2447, 0.6612], ["O", 0.2801, 0.9435, 0.7062], ["Si", 0.2513, 0.6844, 0.8858], ["O", 0.6138, 0.2143, 0.8756], ["O", 0.7498, 0.8241, 0.7614], ["O", 0.4685, 0.067, 0.9222], ["Si", 0.7608, 0.835, 0.9279], ["O", 0.0953, 0.9664, 0.9706], ["O", 0.1333, 0.1598, 0.722], ["Si", 0.289, 0.2488, 0.8131]]}, "definitions": "The barrier for holes is the channel's valence edge less the insulator's, and that for electrons is the insulator's conduction edge less the channel's. By our own rule, the glass's valence edge passes over one filled level for every 20 anions, which in oxides usually puts it 0.2 to 0.7 eV under the highest, and with nitrogen can put it further. Its conduction edge passes over up to as many empty levels that are spread over fewer than ten atoms.", "notes_on_the_results": {"known_limit": "Against 12 measured cases on GaN and SiC, ten of this method's conduction edges were within about 0.8 eV, as often high as low. MgO's was about 3 eV too low, and that of an oxide of Al and Ti 1.5 eV too high. So a change in the barrier for electrons between insulators was no better than predicting none. "}, "run_times": ["r²SCAN and HSE06 on the channel's crystal (4 atoms): 11 s on 16 vCPUs (Intel Xeon).", "melt, quench and vibrations of the glass with PET-MAD, 6 runs (117 atoms): 2,438 to 2,602 s each on 4 vCPUs (AMD EPYC).", "r²SCAN relaxation of the glass in the DFT code, 6 runs (117 atoms): 114 to 294 s each on 16 vCPUs (AMD EPYC, Intel Xeon).", "levels of the glass in the DFT code, once with HSE06 and twice with dielectric-dependent PBE0, 6 runs (117 atoms): 205 to 374 s each on 16 vCPUs (AMD EPYC, Intel Xeon).", "melt and quench of the insulator on the channel with PET-MAD, 10 runs (297 atoms): 925 to 2,233 s each on 16 vCPUs (AMD EPYC, Intel Xeon).", "r²SCAN relaxation of the stack in the DFT code, 10 runs (387 atoms): 253 to 471 s each on 16 vCPUs (AMD EPYC)."]}